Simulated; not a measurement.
{"formula": "CuPdSbS3", "space_group": "P2_12_12_1", "property": "point defect", "of": {"defect": "Sb on Pd's site"}, "method": {"name": "HSE06 supercell at one k-point, with the atoms held where r²SCAN left them after a search in PBEsol, and corrected for its size", "program": "VASP 6.6.1, with our DFT code for the band gap and the permittivities, and pydefect 0.10.1 for the correction"}, "notes": ["Charges from +3 to −1 were calculated, in a supercell of 96 atoms whose images lie 12.6 Å apart. There, at one mean-value k-point, away from Γ, VASP relaxed 15 defect structures with PBEsol, and then, with r²SCAN, the best at each charge that the defect held. A relaxation stops, often at its first step in the second functional, once it is predicted to gain under 4 meV more in the first or 8 meV in the second, and that gain is counted. One that runs out of steps may have up to 50 meV left. The size correction (after Kumagai and Oba) uses a static permittivity of 20 to 29 by axis.", "Only the nearest neighbours are listed, so longer bonds may be left out.", "The remaining notes are on the crystal's structure and ground state.", "r²SCAN puts Cu's and Ag's filled d levels too high, so such a compound's gap is typically 0.6 to 1.1 eV too narrow, and can close."], "caution": "Some of these results are doubtful; see the notes after them.", "values": {"host_band_gap_eV": 1.34, "stable_charges": [1, -1], "transition_levels": [{"charges": "+1/-1", "above_valence_band_eV": 0.84, "below_conduction_band_eV": 0.51}]}, "structure": {"cell": {"a": 5.013, "b": 7.557, "c": 12.714}, "sites": [["Cu", "4a", 0.0266, 0.1184, 0.4361], ["Pd", "4a", 0.0059, 0.6303, 0.7508], ["Sb", "4a", 0.0417, 0.1241, 0.1278], ["S", "4a", 0.2203, 0.1284, 0.9134], ["S", "4a", 0.2284, 0.6295, 0.9161], ["S", "4a", 0.2491, 0.379, 0.7054]], "relaxed_in": "r²SCAN", "starting_structure": "a calculated one from the Open Quantum Materials Database"}, "ground_state": {"method": "r²SCAN", "program": "our DFT code", "energy_above_hull_meV_per_atom": 0, "magnetic_order": "none"}, "notes_on_the_results": {"notes": ["VASP then ran HSE06 on three of the defect's structures and on the perfect cell, with the atoms held. Those are the states that were stable in r²SCAN or might become so, and the hybrid hasn't tested any other charge. The valence-band top is the perfect cell's highest level, moved by r²SCAN's step from its k-point to the true top, and the gap of 1.3 eV is HSE06's by our DFT code. These values leave out spin–orbit coupling, which narrows the ground state's gap by 0.03 eV.", "As the Fermi level rises through the gap, the defect's charge goes from +1 to −1. (+1/−1) lies 0.84 eV above the valence-band top and 0.51 eV below the conduction-band bottom. It takes more than one electron at once (negative U), and there the charge 0 lies 0.11 eV higher.", "Counting from the valence-band top, the study from r²SCAN's energies, in the same gap, has (+1/−1) at 0.81 eV.", "At a charge of +1, it has 4 S at 2.54 to 2.62 Å and 1 Sb at 3.04 Å, where Pd had 4 S at 2.33 to 2.38 Å, and lies 0.6 Å off the site. At a charge of −1, it has 4 S at 2.60 to 2.69 Å, where Pd had 4 S at 2.33 to 2.38 Å.", "Not every starting structure settled in the search for a distortion that traps an electron at a charge of +1, so a lower state at a charge of 0 may have been missed."], "on_the_method": {"known_error": "This sort of defect wasn't checked systematically, but donors' levels deeper than 0.1 eV were 0.3 eV from measured ones on average, and anion vacancies' 0.5 eV."}}, "run_times": {"this_property": ["Our DFT code, r²SCAN single point (24 atoms, 24 k-points): 25 s on 4 vCPUs (Intel Xeon 6975P-C).", "Our DFT code, HSE06 single point with band energies (24 atoms, 54 k-points, bands at 3 k-points): 5.2 min on 32 vCPUs (Intel Xeon).", "Our DFT code, r²SCAN single point with band energies (24 atoms, 48 k-points, bands at 4 k-points): 47 s on 4 vCPUs (Intel Xeon).", "Our DFT code, r²SCAN DFPT Γ-point phonons, permittivity and Born charges with their ground state (24 atoms, 96 k-points, further k-points of its own for the field's response): 9.1 min on 16 vCPUs (Intel Xeon).", "pydefect, finite-size charge corrections, 16 runs: 2 to 4 s each on 4 vCPUs, summing to 40 s.", "Its runs, timed or not, include those on the perfect crystal, and the semilocal search for the defect's structures."]}}